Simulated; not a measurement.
{"formula": "KVO3", "space_group": "Pbcm", "property": "relaxed structure and ground state", "method": {"name": "r²SCAN+D4", "program": "dft", "in_general": "The crystal is relaxed with density functional theory in a plane-wave PAW code, using r²SCAN+D4, with spin. That is r²SCAN, a meta-GGA functional, with the D4 correction for dispersion forces. DFT starts from a learned potential's guess (PET-MAD or PET-OMat) where that lies near the starting structure, and from the starting structure too where the guess goes far. A few collinear magnetic orders are tried wherever a moment survives, and the relaxation keeps the starting symmetry unless such an order lowers it. All this is at 0 K, for perfectly ordered crystals, without zero-point energy, spin–orbit coupling or a Hubbard U. D4 adds an attraction between pairs of atoms, whose strength goes by their elements, their numbers of neighbours and their estimated charges, and a term for triples. For many elements the pairs' strength can change abruptly with the number of neighbours, which put steps of up to 40 meV per atom in the energies of their measured crystals as we scaled the cells. Such steps turned up with Be, Na, Mg, K, Ca, Cr, Mn, Fe, Co, Ni, Rb, Sr, Tc, Ru, Pd, In, Sn, Cs, Ba, Eu, Re, Os, Tl and Pb, though seldom with some of them. Smaller ones, of up to about 7 meV per atom, also turned up with some of the other elements, most often Mo and W."}, "notes": ["The dispersion term of r²SCAN+D4 can change abruptly with an atom's number of neighbours. As we scaled measured crystals' cells, this put steps of up to 12 meV per atom in the energies of some with K. We didn't check this crystal or its elements' references for such a step. One could make its cell and energy wrong."], "values": {"volume_Å3_per_atom": 15.42, "density_g_per_cm3": 2.97, "formation_energy_eV_per_atom": -2.567, "band_gap_eV": 3.43, "least_direct_gap_eV": 3.46, "magnetic_order": "none"}, "structure": {"cell": {"a": 5.158, "b": 10.615, "c": 5.634}, "sites": [["K", "4d", 0.0612, 0.1043, 0.25], ["V", "4d", 0.4746, 0.8402, 0.25], ["O", "4c", 0.4128, 0.25, 0], ["O", "4d", 0.156, 0.8508, 0.25], ["O", "4d", 0.3959, 0.4806, 0.25]], "relaxed_in": "r²SCAN+D4", "starting_structure": "a measured one from the Crystallography Open Database", "before_relaxation": {"space_group": "Pbcm", "cell": {"a": 5.176, "b": 10.794, "c": 5.68}, "sites": [["K", "4d", 0.0643, 0.1046, 0.25], ["V", "4d", 0.4765, 0.8383, 0.25], ["O", "4c", 0.4112, 0.25, 0], ["O", "4d", 0.1602, 0.8514, 0.25], ["O", "4d", 0.3893, 0.4759, 0.25]]}}, "measured": ["Measured at an unlisted temperature: a = 5.176 Å, b = 10.794 Å and c = 5.680 Å (Hawthorne and Calvo, Journal of Solid State Chemistry 22, 157, 1977; COD 1527491). The relaxed volume is 2.8% smaller. In the measured cell, the relaxed fractional coordinates put every atom within 0.07 Å of its measured place."], "notes_on_the_results": {"notes": ["Relaxed KVO₃: space group Pbcm, 20 atoms in the primitive cell, 15.42 Å³ per atom, 2.97 g/cm³", "Neighbours: K has 8 O at 2.70 to 3.09 Å [2 more O at 3.42 Å]. V has 4 O (1 at 1.63, 1 at 1.65 and 2 at 1.80 Å) [VO₄ tetrahedron, uneven bonds, angles 103 to 111°]. O1 has 2 V at 1.80 Å (142° apart) and 2 K at 2.77 Å. O2 has 1 V at 1.65 Å and 4 K (1 at 2.73, 1 at 2.85 and 2 at 3.07 Å). O3 has 1 V at 1.63 Å and 2 K at 2.70 and 3.09 Å. The shortest V–V distance is 3.41 Å, K–V 3.46 Å and K–K 3.64 Å.", "Formation energy: −2.567 eV per atom, from bcc K (space group Im-3m), bcc V (space group Im-3m) and O₂ molecules.", "Magnetism: no moments survive from a start with parallel spins.", "Band gap (r²SCAN+D4): 3.43 eV, indirect, from a point near k = (0.5, 0, 0.4) to the zone-boundary point k = (0.5, 0, 0). The least direct gap is 3.46 eV, at the zone-boundary point k = (0.5, 0, 0). Here k is in the reciprocal axes of the conventional cell."]}, "run_times": {"this_calculation": ["r²SCAN+D4 single point, 2 runs (20 atoms): 17 s (36 k-points, spin-polarised) and 17 s (144 k-points) on 4 vCPUs (AMD EPYC).", "r²SCAN+D4 relaxation (20 atoms, 36 k-points, 7 steps): 9 s on 16 vCPUs (Intel Xeon).", "r²SCAN+D4 single point with band energies (20 atoms, 36 k-points, bands at 73 k-points): 19 s on 16 vCPUs (AMD EPYC).", "r²SCAN+D4 single point with band energies (20 atoms, 36 k-points, bands at 11 k-points): 11 s on 4 vCPUs (AMD EPYC).", "Together these used 10 vCPU-minutes."]}}